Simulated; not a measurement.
{"formula": "In2O(PO4)", "space_group": "P-1", "property": "Seebeck coefficient against doping and temperature", "of": {"carriers": "holes"}, "method": {"name": "Boltzmann equation at a constant relaxation time, on r²SCAN's bands with spin–orbit coupling", "program": "The DFT code and BoltzTraP2 26.3.1"}, "notes": ["BoltzTraP2 interpolated the bands from 495 k-points that symmetry leaves distinct, and misses further points near the edges by about 1 meV.", "Each mass is that of one parabolic band with as many holes and the same conductivity or Seebeck coefficient.", "The values without an axis are for grains of all orientations side by side. In so low a symmetry the axes are the conductivity's principal ones, which are found anew at each doping and temperature.", "While one sign of carrier conducts, the coefficient depends on how the relaxation time changes with energy, and not on its length. The second set of values has scattering in proportion to the density of states, which in doped crystals missed measurements by more, nearly always falling short, and sometimes had the wrong sign.", "Doping only moves the Fermi level in the static crystal's bands, which is crude at 10²¹ per cm³. Phonon drag and polarons are left out, and whether the crystal can be so doped or so heated isn't calculated.", "The remaining notes are on the crystal's structure and ground state.", "The gap in r²SCAN is typically 20 to 30% too narrow, by our tests."], "caution": "Some of these results are doubtful; see the notes after them.", "values": {"net_doping_per_cm3": [1e+18, 1e+19, 1e+20, 1e+21], "seebeck_coefficient_microvolt_per_K": {"300 K": [705, 507, 311, 126], "600 K": [772, 574, 376, 180], "900 K": [799, 601, 402, 203]}, "seebeck_coefficient_with_scattering_by_density_of_states_microvolt_per_K": {"300 K": [648, 450, 258, 92], "600 K": [764, 566, 369, 192], "900 K": [834, 636, 439, 252]}, "seebeck_coefficient_by_axis_microvolt_per_K": {"best conducting": {"300 K": [707, 509, 311, 118], "600 K": [761, 562, 364, 165], "900 K": [785, 587, 388, 188]}, "second": {"300 K": [712, 514, 318, 138], "600 K": [785, 587, 389, 193], "900 K": [810, 612, 414, 214]}, "third": {"300 K": [690, 492, 296, 127], "600 K": [784, 585, 388, 198], "900 K": [815, 617, 419, 220]}}, "conductivity_over_relaxation_time_1e18_per_ohm_m_s": {"300 K": [0.0077, 0.077, 0.76, 6.7], "600 K": [0.0058, 0.058, 0.57, 5.2], "900 K": [0.0048, 0.048, 0.47, 4.4]}, "conductivity_over_relaxation_time_by_axis_1e18_per_ohm_m_s": {"best conducting": {"300 K": [0.012, 0.12, 1.2, 11], "600 K": [0.0088, 0.088, 0.87, 7.8], "900 K": [0.0068, 0.068, 0.68, 6.2]}, "second": {"300 K": [0.0069, 0.069, 0.68, 6.1], "600 K": [0.0056, 0.056, 0.56, 5.2], "900 K": [0.0049, 0.049, 0.49, 4.6]}, "third": {"300 K": [0.004, 0.039, 0.38, 3.0], "600 K": [0.0029, 0.029, 0.29, 2.6], "900 K": [0.0026, 0.026, 0.26, 2.4]}}, "fermi_level_below_the_valence_band_top_eV": {"300 K": [-0.15, -0.09, -0.03, 0.05], "600 K": [-0.36, -0.24, -0.12, 0.01], "900 K": [-0.58, -0.4, -0.22, -0.03]}, "conductivity_mass_in_electron_masses": {"300 K": [3.6, 3.6, 3.7, 4.2], "600 K": [4.9, 4.9, 4.9, 5.4], "900 K": [5.9, 5.9, 6.0, 6.4]}, "seebeck_mass_in_electron_masses": {"300 K": [5.2, 5.2, 5.1, 4.8], "600 K": [4.3, 4.3, 4.3, 4.0], "900 K": [3.6, 3.6, 3.5, 3.3]}, "highest_power_factor_over_relaxation_time_1e10_W_per_m_K2_s": {"300 K": 11, "600 K": 17, "900 K": 18}, "doping_at_that_power_factor_per_cm3": {"300 K": 6e+20, "600 K": 9e+20, "900 K": 1e+21}, "seebeck_coefficient_at_that_power_factor_microvolt_per_K": {"300 K": 170, "600 K": 187, "900 K": 203}, "gap_of_these_bands_eV": 2.74}, "structure": {"cell": {"a": 5.259, "b": 6.368, "c": 6.832, "alpha": 107.64, "beta": 109.26, "gamma": 95.76}, "sites": [["In", "2i", 0.0693, 0.2878, 0.0127], ["In", "2i", 0.3332, 0.8689, 0.7297], ["P", "2i", 0.334, 0.3195, 0.6042], ["O", "2i", 0.1014, 0.3064, 0.3896], ["O", "2i", 0.2085, 0.1752, 0.7112], ["O", "2i", 0.2559, 0.9865, 0.0359], ["O", "2i", 0.4216, 0.7674, 0.4375], ["O", "2i", 0.4434, 0.5639, 0.7749]], "relaxed_in": "r²SCAN", "starting_structure": "a measured one from the Crystallography Open Database"}, "ground_state": {"method": "r²SCAN", "program": "dft", "energy_above_hull_meV_per_atom": 0, "magnetic_order": "none"}, "notes_on_the_results": {"notes": ["The bands have a gap of 2.74 eV, against a gap of 2.74 eV without spin–orbit coupling.", "Within 0.3 eV of their top, the valence bands have maxima at the zone-boundary point k = (0.5, 0.5, −0.5) (one valley). Here k is in the reciprocal axes of the conventional cell. Valleys with a barrier of under 15 meV between them count as one.", "The highest power factor is sought among the dopings of 10¹⁷ to 10²¹ per cm³ that give the coefficient the carriers' own sign, and leave the Fermi level within 0.5 eV of the gap. At 900 K it is still rising at one of those limits."], "on_the_method": {"known_error": "In our only tests with gaps over 1 eV in r²SCAN, on three oxides and TiCoSb, whose gaps reach 2.2 eV, it fell short of all 14 measured coefficients, typically by a third."}}, "run_times": {"this_property": ["r²SCAN+SOC single point with band energies, 3 runs (16 atoms, 48 k-points): from 29 s (bands at 106 k-points) to 72 s (bands at 304 k-points) on 16 vCPUs (AMD EPYC), summing to 2.4 min.", "BoltzTraP2, band interpolation and Boltzmann transport (16 atoms, 3 bands, 495 irreducible k-points): 7 s on 4 vCPUs (AMD EPYC).", "BoltzTraP2, band interpolation and search for valleys (16 atoms, 3 bands, 495 irreducible k-points): 4 s on 4 vCPUs (AMD EPYC).", "Together these used 38 vCPU-minutes."]}}